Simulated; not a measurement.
{"formula": "Al4SbAs3", "space_group": "P-43m", "property": "point defect", "of": {"defect": "Mn on Al's site"}, "method": {"name": "r²SCAN+rVV10 supercell at one k-point, searched from several starting structures in PBEsol, corrected for its size, and set against HSE06's band edges", "program": "VASP 6.6.1, with our DFT code for the band edges and the permittivity, and pydefect 0.10.1 for the correction", "known_error": "Twenty-nine levels of Ti to Cu, nearly all in tetrahedral semiconductors, were 0.2 eV from measured ones on average, but both in gaps of over 3.5 eV were 0.8 too high; formation energies were 0.5 eV off for Schottky and Frenkel pairs, nearly all in halides, and a like calculation of neutral oxygen vacancies was 0.8 eV off."}, "notes": ["Charges from +4 to −2 were calculated, in a supercell of 48 atoms whose images lie 10.0 Å apart. There, at one mean-value k-point, away from Γ, VASP relaxed 36 defect structures with PBEsol, and then, with r²SCAN+rVV10, the best at each charge that the defect held. A relaxation stops, often at its first step in the second functional, once it is predicted to gain under 4 meV more in the first or 8 meV in the second, and that gain is counted. One that runs out of steps may have up to 50 meV left. The size correction (after Kumagai and Oba) uses a static permittivity of 10.7.", "Where Mn has a partly filled d or f shell, its levels are less sure, since r²SCAN misplaces such a shell.", "Only the nearest neighbours are listed, so longer bonds may be left out.", "The remaining notes are on the crystal's structure and ground state.", "Without spin–orbit coupling, a narrow gap in r²SCAN+rVV10 of a compound of Sb, Te, Hg or Tl can be too wide as well as too narrow.", "With spin–orbit coupling a gap in r²SCAN+rVV10 is usually too narrow, so it needn't be nearer the real one than the gap without."], "caution": "Some of these results are doubtful; see the notes after them.", "values": {"host_band_gap_eV": 1.36, "stable_charges": [0, -1], "transition_levels": [{"charges": "0/-1", "above_valence_band_eV": 0.62, "below_conduction_band_eV": 0.74}], "formation_energy_with_fermi_level_at_valence_band_top_eV": {"+2": 1.67, "+1": 1.25, "0": 1.22, "-1": 1.84}, "formation_energy_with_fermi_level_in_mid_gap_eV": 1.16, "growth_for_these_energies": {"favours_the_defect": "most", "chemical_potentials_from_elements_at_0_K_eV": {"Mn": -0.33, "Al": -0.32}, "in_equilibrium_with": ["the phases into which the crystal would decompose, in its place", "solid AlAs from the Materials Project", "solid MnSb from the Materials Project"]}, "unpaired_electrons": {"0": 4, "-1": 5}, "capture_of_a_carrier": {"charge_before": 0, "captures": "electron", "zero_phonon_line_eV": 0.74, "relaxation_energy_eV": 0.16, "mean_phonon_energy_meV": 33, "huang_rhys_factor": null, "classical_barrier_to_nonradiative_capture_eV": null, "emission_peak_if_radiative_eV": 0.57, "emission_width_at_300_K_eV": 0.23}}, "structure": {"cell": {"a": 5.79}, "sites": [["Al", "4e", 0.2591, 0.2591, 0.2591], ["Sb", "1a", 0, 0, 0], ["As", "3c", 0, 0.5, 0.5]], "relaxed_in": "r²SCAN+rVV10", "starting_structure": "an ordered model of a disordered alloy, made by putting other elements into a structure from the Materials Project or the Crystallography Open Database and relaxing it with the learned potential PET-OMat"}, "ground_state": {"method": "r²SCAN+rVV10", "program": "our DFT code", "energy_above_hull_meV_per_atom": 30, "magnetic_order": "none"}, "notes_on_the_results": {"notes": ["Aligned by the mean electrostatic potential, HSE06's valence-band top lies 0.23 eV below r²SCAN+rVV10's, and its conduction-band bottom 0.08 eV above r²SCAN+rVV10's, whose gap is 1.05 eV with the supercell's settings. These values leave out spin–orbit coupling, which narrows the ground state's gap by 0.14 eV. Unless it is said below, a deep level stays put while those edges move, so its depth changes by that edge's shift.", "No positive state was found to be stable in the gap (though the crossing (+1/0) lies only 0.03 eV inside the valence band).", "At a charge of 0, with four unpaired electrons and 91% of the atoms' spin on one Mn, it has 3 As at 2.48 Å and 1 Sb at 2.67 Å, where Al had 3 As at 2.48 Å and 1 Sb at 2.60 Å. At a charge of −1, with five unpaired electrons and 97% of the atoms' spin on one Mn, it has 3 As at 2.51 Å and 1 Sb at 2.68 Å, where Al had 3 As at 2.48 Å and 1 Sb at 2.60 Å.", "These energies put the crystal 30 meV per atom above its competing phases of other formulas, so it is taken as level with them, which narrows the chemical potentials' range or fixes them.", "At a charge of 0 the defect can capture an electron from the conduction-band bottom, which frees 0.74 eV. The atoms then move, by 1.8 amu^½ Å in mass-weighted distance, and give 0.16 eV to phonons, so the emission peaks at 0.57 eV. Of that relaxation, 0.04 eV is the correction for the cell's size, mostly for the ions' polarisation beyond it. The motion and its forces are only those within the cell. By the forces that set off that motion, the phonons' mean energy is 33 meV. That makes the band 0.17 eV wide at half its height in the cold, and 0.23 eV at 300 K. The classical barrier to capture and the Huang–Rhys factor are too sensitive to the small forces that were left on the initial structure to be given. Any error in HSE06's gap passes into these energies. Stiff modes rule the phonons' mean energy, so a Huang–Rhys factor made from it would be a lower bound. This isn't the light of a transition within Mn's own d or f shells, which wasn't calculated. In our tests in GaN, this method's emission peaks were 0.15 to 0.9 eV too low.", "With the Fermi level at the valence-band top, the formation energy is 5.05 eV at a charge of +4 and 4.33 eV at −2. By these runs those charges are never stable, and in a larger cell the defect may not keep them.", "Elemental Mn is taken as antiferromagnetic, body-centred cubic δ-Mn. That came out below α-Mn, the real form at room temperature, in the collinear magnetic orders that we calculated."]}, "run_times": {"this_property": ["Our DFT code, r²SCAN single point, 2 runs (8 atoms): 7 s (54 k-points) and 8 s (256 k-points) on 4 vCPUs (AMD EPYC).", "Our DFT code, r²SCAN single point with band energies, 3 runs (8 atoms): from 5 s (54 k-points, bands at 2 k-points) to 8 s (54 k-points, bands at 19 k-points) on 4 vCPUs (AMD EPYC), summing to 19 s.", "Our DFT code, HSE06 single point with band energies (8 atoms, 5×5×5 k-mesh, bands at 1 k-point): 29 s on 16 vCPUs (AMD EPYC).", "Our DFT code, r²SCAN DFPT Γ-point phonons, permittivity and Born charges with their ground state (8 atoms, 108 k-points, 500-point k-mesh for the density and further k-points of its own for the field's response): 20 s on 16 vCPUs (AMD EPYC).", "pydefect, finite-size charge corrections, 36 runs: 2 s each on 4 vCPUs, summing to 72 s.", "Its runs, timed or not, include those on the perfect crystal, and any on an element, but not those behind its hull of competing phases."]}}